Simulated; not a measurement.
{"formula": "(H3O)ClO4", "space_group": "P2_1/c", "property": "relaxed structure and formation energy", "method": {"name": "r²SCAN+rVV10", "program": "dft", "known_error": "On molecular and organic crystals with hydrogen in our tests, none with a Hubbard U, it put 14 formation energies 0.1 eV per atom below their measured enthalpies, and made volumes 5% too small, on average. Its competing phases and elements may have used any of our builds. Put on one zero, their energies agreed within 0.13 meV per atom in nine of ten, but about one magnetic run in fifty ended in another state."}, "notes": ["A learned potential took the relaxation's first steps, and DFT finished it. No distortion of lower symmetry was looked for, except any that an order of spins or orbitals brings, so the crystal may be unstable against one.", "The hull is built from a list of measured and predicted phases of these elements, in the same method. Most of those were relaxed by a learned potential and then loosely by DFT, which in a few left the potential's cell as it was.", "The formation energy leaves out zero-point energy, which matters with so much hydrogen.", "The cohesive energy is relative to free atoms, and not to free molecules.", "A label such as H1 counts that element's sites, in the structure's order.", "The formation energy is relative to H₂ molecules, Cl₂ molecules and O₂ molecules.", "In a crystal of molecules, the gap in r²SCAN+rVV10 was typically 35 to 45% narrower than by G₀W₀ in our tests."], "values": {"formation_energy_eV_per_atom": -0.522, "energy_above_hull_meV_per_atom": 63, "cohesive_energy_eV_per_atom": 3.03, "band_gap_eV": 6.55, "gap_is_direct": true, "least_direct_gap_eV": 6.55, "density_g_per_cm3": 2.24, "volume_Å3_per_atom": 9.75, "magnetic_order": "none", "dimensions_of_bonding": 0, "is_polar": false, "nearest_neighbours_Å": {"H–O": 1.0, "Cl–O": 1.43}, "neighbours": {"H1, H2 and H3": "1 O at 1.00 to 1.01 Å, facing 1 O at 1.60 to 1.67 Å (O–H···O 172 to 179°)", "Cl": "4 O (1 at 1.43 and 3 at 1.46 Å)", "O1": "3 H (2 at 1.00 and 1 at 1.01 Å)", "O2, O3, O4 and O5": "1 Cl at 1.43 to 1.46 Å"}, "lowest_mixture_of_other_formulas": [{"formula": "(H3O)Cl·3H2O", "space_group": "P2_1", "share_of_atoms": 0.518, "formation_energy_eV_per_atom": -1.045, "structure_is_by_analogy": true}, {"formula": "O2", "space_group": "C2/m", "share_of_atoms": 0.407, "formation_energy_eV_per_atom": -0.068, "structure_is_from": "the Materials Project"}, {"formula": "Cl2", "space_group": "Cmce", "share_of_atoms": 0.074, "formation_energy_eV_per_atom": -0.207, "structure_is_from": "the Materials Project"}], "energy_above_that_mixture_meV_per_atom": 63}, "measured": ["Measured on HClO4(H2O) (orthorhombic, Pnma): formation enthalpy -384.5 kJ/mol, or -0.4428 eV/atom (298 K).", "Measured on HClO4(H2O) (orthorhombic, Pnma): formation enthalpy -91.35 kcal/mol, or -0.4401 eV/atom (298 K).", "Measured on HClO4(H2O) (solid, Pnma): formation enthalpy -91.35 kcal/mol (298.15 K)."], "structure": {"cell": {"a": 5.27, "b": 9.154, "c": 8.422, "beta": 120.2}, "sites": [["H", "4e", 0.0632, 0.1024, 0.1752], ["H", "4e", 0.1048, 0.2253, 0.7374], ["H", "4e", 0.1697, 0.677, 0.2764], ["Cl", "4e", 0.4403, 0.0307, 0.7177], ["O", "4e", 0.0416, 0.695, 0.331], ["O", "4e", 0.243, 0.5515, 0.6898], ["O", "4e", 0.301, 0.0993, 0.5415], ["O", "4e", 0.3287, 0.0928, 0.8305], ["O", "4e", 0.3841, 0.6261, 0.2014]], "relaxed_in": "r²SCAN+rVV10", "before_relaxation": {"source": "a calculated one from the Materials Project", "space_group": "P2_1/c", "cell": {"a": 5.324, "b": 9.245, "c": 8.508, "beta": 119.09}, "sites": [["H", "4e", 0.0788, 0.1017, 0.1808], ["H", "4e", 0.1102, 0.2265, 0.7411], ["H", "4e", 0.1576, 0.6723, 0.2707], ["Cl", "4e", 0.437, 0.0314, 0.7182], ["O", "4e", 0.0276, 0.6921, 0.3229], ["O", "4e", 0.2523, 0.547, 0.6891], ["O", "4e", 0.3125, 0.1017, 0.5482], ["O", "4e", 0.3245, 0.0938, 0.8288], ["O", "4e", 0.3719, 0.6226, 0.1982]]}}, "notes_on_the_results": {"notes": ["The strongest bonds, judged by their lengths, form separate ClO₄ and H₃O groups, and the shortest contact between those is H–O at 1.60 Å. Between atoms other than H it is O–O at 2.60 Å.", "Learned potentials relaxed some other structures of this formula and put them higher, and DFT didn't calculate them, so one may still be lower. The nearest are in space groups Pna2_1 and Pnma, and are estimated to lie about 5 and 20 meV per atom higher.", "The relaxed crystal is itself among the listed phases, one from the Materials Project, and the Materials Project or the COD lists a sample in its space group.", "No moments survive from a start with parallel spins.", "The band gap is direct, at Γ. The valence bands are as high at a point near k = (0.08, 0.17, 0.13), to within 0.01 eV. Here k is in the reciprocal axes of the conventional cell."]}, "run_times": {"relaxation_and_ground_state": ["The learned potential PET-MAD, first guess at the structure, which DFT may not use (36 atoms): 18 s on 4 vCPUs (AMD EPYC).", "r²SCAN+rVV10 single point (36 atoms, 24 k-points, spin-polarised): 5 s on 16 vCPUs (AMD EPYC).", "r²SCAN+rVV10 relaxation, 2 runs (36 atoms): 12 s (120 k-points, 2 steps) and 20 s (24 k-points, 13 steps) on 16 vCPUs (Intel Xeon).", "r²SCAN+rVV10 single point with band energies, 2 runs (36 atoms, 36 k-points): 8 s (bands at 20 k-points) and 16 s (bands at 75 k-points) on 16 vCPUs (Intel Xeon).", "Together these used 17 vCPU-minutes."]}}